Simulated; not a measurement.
{"material": "amorphous La₂O₃", "defect": "Fe in place of La", "method": "These results are calculated by density functional theory, in the hybrid HSE06 unless a key names another functional. The film is modelled by 6 periodic cells, with no surface, which were chosen from 9 for a low energy and a wide gap. First the learned potential PET-MAD-S 1.6 quenched them from the melt at about 400 K/ps, with springs to keep hot anions from pairing. r²SCAN then aged each by keeping whichever of over 100 local disturbances lowered it, and r²SCAN+rVV10 relaxed it to zero stress. Plain r²SCAN then relaxed its atoms once more. Each site is a random La atom of a cell. The film only relaxes about the defect, and isn't melted or annealed with it, so an impurity that was there during growth may be bonded otherwise. Our plane-wave PAW DFT code relaxed each charge at fixed volume and spin, first in r²SCAN (500 eV) from distorted starts and from the neighbouring charges' structures, and then in HSE06 (450 eV) from the best of those, at Γ. Spin–orbit coupling and zero-point motion are left out. Charged cells have Kumagai and Oba's correction, and vertical levels that of Gake et al., both in our own code, with the film's dielectric constants from perturbation theory in r²SCAN, at Γ in one to three of its cells.", "known_error": "In our tests, mostly on vacancies, H and main-group guests in oxides and nitrides, a site's thermodynamic level in HSE06 moved by 0.05 eV in VASP at the same structures (root mean square), by 0.2 in a cell four times as large, and by 0.2 with 60% more starts, which moved a mean of six sites by 0.1. Most hardly moved, and a few by 1 eV or more. Those starts moved HSE06's vertical levels by 0.4 eV, and formation energies in both HSE06 and r²SCAN by 0.2, apart from two sites in Si₃N₄. Where we compared them, HSE06's gaps of such cells lay from about 1.5 eV under measured ones (SiO₂ and AlN) to about 1 over (Nb₂O₅), so whether a level near an edge is in a real film's gap isn't settled.", "check_against_measurements": "In HSE06, eleven vertical levels in amorphous oxides were 0.9 eV from measured absorption, photoemission and detrapping energies (root mean square), which misses our bar of 0.6, though an absorption also has the attraction that these leave out. The error in a change was 1.2 eV, against 2.1 for predicting none. HSE06's thermodynamic levels in two silicate glasses failed against redox potentials in melts: under 80% of pairs were in order, and changes were worse than predicting none. A melt compensates each charge and these cells don't, and the errors follow the defect's charge, by about 1 eV for each unit.", "definitions": "A level is the Fermi level at which two relaxed charges are equal in energy, whatever barrier lies between them. A vertical level keeps the atoms of its first charge, and has no attraction between electron and hole. Each method's edges are its own highest filled and lowest empty levels of the same cell with nothing added. They can be tail states, and they and the film's own traps can lie on the miscoordinated atoms that a fast quench leaves. U is the level at which a charge gains an electron less that at which it loses one. It is given only at sites where every carrier is on or beside the defect, and the spin on the Fe changes in both steps with no bond between anions made or broken, so its mean needn't be the difference of the mean levels. A carrier counts as spread if under about half of it lies in a sphere of 15 atoms' volume. So small a cell can't hold a shallow, hydrogen-like state. A state with no unpaired electron is spin-restricted. Each method has its own state of each charge, which is the lowest that it found, except that one with a spread carrier has to be 0.7 eV lower to count, and one with a carrier trapped elsewhere 0.5 eV. Charges that weren't tried can be lower, as the film itself can trap further carriers. A bond is any contact within 0.45 Å of the covalent radii's sum that no third atom bridges at over 80°. Formation energies have the Fermi level at the method's own valence edge, and exchange atoms with bcc Fe and double hcp La. They leave out what the glass itself gained, where undoing the defect shows a gain. If the Fe held all the change, its formal valence would be the charge plus 3. An atom's spin or share is that in its Voronoi cell.", "charges_tried": ["+1", "0", "−1", "−2"], "site": "2 of 6", "place_angstrom": [9.35, 4.81, 5.57], "bonds_of_the_La_that_was_there_in_r2scan": "O at 2.27, O at 2.33, O at 2.35, O at 2.42, O at 2.54, O at 2.88 Å", "the_host_cells_atoms_by_number_of_bonds_in_r2scan": {"La": {"5": 3, "6": 22, "7": 17}, "O": {"3": 2, "4": 45, "5": 16}}, "structure_before_relaxing_made_from_the_r2scan_host": {"lattice_angstrom": [[12.335, 0.01, 0.877], [-0.002, 11.913, -0.196], [0.878, -0.191, 12.396]], "positions_angstrom": {"La1": [11.72, 5.11, 2.46], "La2": [-0.55, 11.29, 6.89], "La3": [0.9, 1.71, 1.1], "La4": [11.91, 8.24, 10.0], "La5": [2.47, 1.95, 6.88], "La6": [5.28, 7.83, 4.28], "La7": [2.35, 6.82, 10.93], "La8": [1.89, 8.21, 2.51], "La9": [5.73, 7.85, 12.79], "La10": [8.53, 6.84, 8.87], "La11": [2.26, 8.27, 6.53], "La12": [7.99, 1.18, 5.45], "La13": [11.58, 1.24, 11.37], "La14": [8.39, 9.95, 6.96], "La15": [6.01, 4.24, 5.28], "La16": [12.45, 4.73, 8.74], "La17": [10.78, 10.87, 4.15], "La18": [6.68, 4.96, 1.93], "La19": [8.9, 7.6, 3.57], "La20": [12.09, 2.6, 5.4], "La21": [7.6, 1.67, 12.26], "La22": [9.28, 2.29, 2.24], "La23": [8.81, 10.61, 10.52], "La24": [4.78, 1.64, 3.23], "La25": [5.71, 0.94, 9.25], "La26": [4.99, 11.0, 5.89], "La27": [4.18, 5.23, 8.03], "La28": [11.47, 10.15, 0.89], "La29": [1.86, 11.37, 3.78], "La30": [7.36, 10.86, 2.18], "La31": [6.46, 4.61, 10.71], "La32": [4.02, 11.33, 0.02], "La33": [5.31, 8.68, 8.92], "La34": [8.42, 8.11, 0.33], "La35": [2.36, 10.85, 9.66], "La36": [3.16, 4.82, 1.18], "La37": [2.68, 2.66, 10.33], "La38": [10.42, 4.86, 11.69], "La39": [9.26, 2.66, 8.71], "La40": [11.43, 7.8, 6.16], "La41": [2.6, 4.99, 4.57], "O42": [13.7, 0.99, 9.83], "O43": [10.68, 9.62, 11.58], "O44": [9.04, 0.3, 3.48], "O45": [5.75, 0.48, 1.49], "O46": [4.12, 3.51, 6.28], "O47": [9.9, 0.02, 6.37], "O48": [3.83, 12.54, 10.68], "O49": [4.22, 10.81, 8.15], "O50": [10.41, 9.34, 8.23], "O51": [6.82, 8.51, 2.63], "O52": [7.16, 2.91, 3.63], "O53": [9.44, 6.22, 1.58], "O54": [1.07, 9.84, 7.94], "O55": [4.53, 5.93, 11.65], "O56": [6.68, -0.18, 10.95], "O57": [13.6, 3.72, 6.82], "O58": [6.92, 11.98, 7.09], "O59": [12.28, 0.83, 3.84], "O60": [8.77, 4.7, 9.81], "O61": [4.46, 9.42, 14.0], "O62": [2.85, 0.79, 2.04], "O63": [1.49, 7.08, 4.57], "O64": [8.97, 3.46, 13.06], "O65": [13.6, 8.9, 11.7], "O66": [9.36, 6.72, 6.78], "O67": [0.82, 0.82, 5.74], "O68": [2.44, 3.52, 12.39], "O69": [7.61, 9.08, 9.07], "O70": [3.99, 6.8, 2.36], "O71": [4.2, 6.32, 5.82], "O72": [7.81, 3.28, 6.62], "O73": [9.55, 9.46, 2.18], "O74": [2.21, 4.11, 8.59], "O75": [9.97, 7.04, 10.69], "O76": [10.15, 0.45, 9.63], "O77": [0.04, 12.14, -0.8], "O78": [4.74, 3.26, 9.47], "O79": [6.17, 6.3, 8.95], "O80": [8.75, 0.69, 0.34], "O81": [6.63, 6.41, 0.06], "O82": [4.5, 4.07, 3.35], "O83": [7.11, 6.02, 4.21], "O84": [11.06, 3.02, 0.91], "O85": [7.36, 2.37, 10.06], "O86": [0.24, 6.95, 7.19], "O87": [5.2, 3.7, 0.49], "O88": [6.73, 9.67, 0.01], "O89": [1.15, 6.62, 0.94], "O90": [3.41, 9.48, 4.81], "O91": [10.41, 3.51, 3.92], "O92": [3.61, 9.33, -1.38], "O93": [6.29, -0.03, 4.3], "O94": [11.18, 3.22, 10.17], "O95": [3.25, 7.37, 8.6], "O96": [12.62, 5.98, 11.01], "O97": [12.51, -1.95, 6.03], "O98": [9.59, 9.13, 5.15], "O99": [1.11, 3.88, 2.87], "O100": [6.24, 9.04, 6.2], "O101": [10.73, 3.74, 7.1], "O102": [12.7, 9.93, 2.89], "O103": [10.87, 6.38, 4.28], "O104": [3.54, 0.73, 5.07], "Fe105": [9.35, 4.81, 5.57]}}, "gap_in_hse06_ev": 4.82, "gap_in_r2scan_ev": 3.8, "levels": [{"charges": "+1/0", "above_valence_edge_in_hse06_ev": 0.85, "below_conduction_edge_in_hse06_ev": 3.97, "above_valence_edge_in_r2scan_ev": 0.62}, {"charges": "0/−1", "above_valence_edge_in_hse06_ev": 3.01, "below_conduction_edge_in_hse06_ev": 1.81, "above_valence_edge_in_r2scan_ev": 2.59}, {"charges": "−1/−2", "above_valence_edge_in_hse06_ev": 4.4, "below_conduction_edge_in_hse06_ev": 0.43, "above_valence_edge_in_r2scan_ev": 3.45}], "vertical_levels": [{"from_charge": "+1", "to_charge": "0", "above_valence_edge_in_hse06_ev": 2.73, "below_conduction_edge_in_hse06_ev": 2.1}, {"from_charge": "0", "to_charge": "−1", "above_valence_edge_in_hse06_ev": 4.42, "below_conduction_edge_in_hse06_ev": 0.41}, {"from_charge": "−1", "to_charge": "0", "above_valence_edge_in_hse06_ev": 1.63, "below_conduction_edge_in_hse06_ev": 3.2}, {"from_charge": "−2", "to_charge": "−1", "above_valence_edge_in_hse06_ev": 2.47, "below_conduction_edge_in_hse06_ev": 2.36}], "u_by_charge_in_hse06_ev": {"0": 2.16, "−1": 1.38}, "states_in_hse06": [{"charge": "+1", "unpaired_electrons": 4, "carriers": "on or beside the defect", "lowest_of_the_charges_tried_at_fermi_levels": "below 0.85 eV", "formation_energy_in_r2scan_ev": 3.2, "correction_included_in_hse06_ev": -0.05, "bonds_of_the_added_Fe": "O at 1.79, O at 1.84, O at 1.92, O at 1.94, O at 1.94 Å", "atoms_with_most_spin": [{"atom": "Fe105", "spin": 3.47}, {"atom": "O101", "spin": 0.24, "from_the_added_atom_angstrom": 1.9, "bonds": "Fe at 1.94, La at 2.47, La at 2.47, La at 2.56 Å"}], "other_minima": [{"uncorrected_energy_over_this_in_hse06_ev": -0.06, "unpaired_electrons": 6, "carriers": "some trapped elsewhere in the film"}, {"uncorrected_energy_over_this_in_hse06_ev": 0.21, "unpaired_electrons": 4}], "unpaired_electrons_tried_in_either_method": [0, 2, 4, 6], "starts": {"HSE06": 3, "r²SCAN": 14}, "largest_force_ev_per_angstrom": 0.019, "relaxed_positions_of_atoms_that_moved_over_0.15_angstrom": {"La2": [-0.58, 11.17, 6.79], "La7": [2.27, 6.68, 10.75], "La15": [6.24, 4.33, 5.33], "La16": [12.55, 4.73, 8.89], "La18": [6.43, 4.94, 1.9], "La19": [8.8, 7.38, 3.64], "La22": [9.18, 2.36, 2.36], "La38": [10.24, 4.99, 11.7], "La40": [11.37, 7.59, 6.18], "O42": [13.88, 1.15, 9.86], "O46": [4.24, 3.59, 6.2], "O47": [9.84, -0.15, 6.34], "O50": [10.36, 9.03, 8.06], "O51": [6.91, 8.61, 2.75], "O52": [7.0, 2.92, 3.68], "O53": [9.6, 6.27, 1.65], "O57": [13.71, 3.7, 6.97], "O63": [1.35, 7.04, 4.44], "O66": [9.2, 6.11, 6.64], "O71": [4.02, 6.47, 5.79], "O72": [8.16, 3.57, 6.53], "O74": [2.3, 4.58, 9.03], "O75": [9.8, 7.15, 10.66], "O78": [4.8, 3.2, 9.3], "O80": [8.8, 0.86, 0.39], "O82": [4.37, 4.05, 3.21], "O83": [6.83, 6.08, 4.03], "O84": [11.11, 3.07, 1.43], "O87": [5.11, 3.7, 0.33], "O91": [9.92, 3.2, 4.64], "O92": [3.74, 9.4, -1.44], "O94": [11.11, 3.26, 10.3], "O96": [12.39, 6.04, 10.98], "O98": [9.61, 8.88, 5.16], "O101": [10.84, 3.88, 7.18], "O103": [10.58, 5.73, 4.59], "Fe105": [9.65, 4.58, 5.82]}}, {"charge": "0", "unpaired_electrons": 5, "carriers": "on or beside the defect", "lowest_of_the_charges_tried_at_fermi_levels": "above 0.85 eV and below 3.01 eV", "formation_energy_in_r2scan_ev": 3.82, "bonds_of_the_added_Fe": "O at 1.86, O at 1.89, O at 1.90, O at 1.91 Å", "atoms_with_most_spin": [{"atom": "Fe105", "spin": 4.12}, {"atom": "O101", "spin": 0.22, "from_the_added_atom_angstrom": 1.9, "bonds": "Fe at 1.89, La at 2.46, La at 2.47, La at 2.59 Å"}, {"atom": "O66", "spin": 0.21, "from_the_added_atom_angstrom": 1.9, "bonds": "Fe at 1.86, La at 2.47, La at 2.53, La at 2.98 Å"}, {"atom": "O91", "spin": 0.2, "from_the_added_atom_angstrom": 1.9, "bonds": "Fe at 1.90, La at 2.48, La at 2.60, La at 2.70 Å"}], "unpaired_electrons_tried_in_either_method": [1, 3, 5], "starts": {"HSE06": 1, "r²SCAN": 16}, "largest_force_ev_per_angstrom": 0.029, "relaxed_positions_of_atoms_that_moved_over_0.15_angstrom": {"La1": [11.69, 5.28, 2.49], "La3": [0.81, 1.55, 1.04], "La7": [2.28, 6.68, 10.74], "La8": [1.66, 8.12, 2.43], "La10": [8.55, 6.78, 8.65], "La15": [6.18, 4.34, 5.25], "La19": [8.91, 7.49, 3.67], "La20": [12.1, 2.76, 5.35], "La22": [9.44, 2.31, 2.41], "La29": [1.98, 11.23, 3.77], "La38": [10.29, 4.95, 11.63], "O42": [13.92, 1.11, 9.74], "O50": [10.42, 9.24, 8.06], "O59": [11.64, 1.25, 3.59], "O66": [9.39, 6.32, 6.38], "O67": [0.79, 0.85, 5.55], "O68": [2.54, 3.28, 12.44], "O70": [3.78, 6.79, 2.37], "O72": [8.05, 3.45, 6.54], "O74": [2.28, 4.56, 8.97], "O75": [9.79, 7.12, 10.58], "O77": [-0.01, 12.04, -0.92], "O83": [6.88, 6.1, 4.04], "O84": [11.13, 2.86, 0.99], "O89": [1.1, 6.59, 0.76], "O91": [10.19, 3.94, 4.29], "O96": [12.39, 6.03, 10.98], "O99": [1.04, 4.09, 2.94], "O102": [12.75, 10.23, 2.84], "O103": [11.32, 7.04, 3.83], "Fe105": [9.54, 4.51, 5.99]}}, {"charge": "−1", "unpaired_electrons": 4, "carriers": "on or beside the defect", "lowest_of_the_charges_tried_at_fermi_levels": "above 3.01 eV and below 4.40 eV", "formation_energy_in_r2scan_ev": 6.41, "correction_included_in_hse06_ev": 0.18, "bonds_of_the_added_Fe": "O at 1.90, O at 1.97, O at 2.11, O at 2.12 Å", "atoms_with_most_spin": [{"atom": "Fe105", "spin": 3.63}, {"atom": "O66", "spin": 0.12, "from_the_added_atom_angstrom": 1.9, "bonds": "Fe at 1.90, La at 2.39, La at 2.48, La at 3.03 Å"}, {"atom": "O91", "spin": 0.1, "from_the_added_atom_angstrom": 2.0, "bonds": "Fe at 1.97, La at 2.46, La at 2.46, La at 2.66 Å"}], "other_minima": [{"uncorrected_energy_over_this_in_hse06_ev": 0.06, "unpaired_electrons": 4}], "unpaired_electrons_tried_in_either_method": [0, 2, 4], "starts": {"HSE06": 2, "r²SCAN": 18}, "largest_force_ev_per_angstrom": 0.007, "relaxed_positions_of_atoms_that_moved_over_0.15_angstrom": {"La7": [2.26, 6.65, 10.73], "La8": [1.76, 8.15, 2.43], "La9": [5.62, 7.81, 12.67], "La10": [8.56, 6.78, 8.66], "La13": [11.48, 1.22, 11.53], "La15": [6.37, 4.35, 5.4], "La18": [6.51, 4.95, 1.91], "La19": [8.91, 7.45, 3.67], "La20": [12.12, 2.75, 5.46], "La22": [9.26, 2.44, 2.42], "La38": [10.25, 4.98, 11.66], "La41": [2.75, 5.02, 4.55], "O42": [13.94, 1.11, 9.8], "O46": [4.3, 3.6, 6.16], "O50": [10.38, 9.23, 8.13], "O51": [6.91, 8.63, 2.73], "O52": [7.04, 2.91, 3.74], "O55": [4.48, 5.87, 11.51], "O57": [13.76, 3.79, 6.93], "O59": [12.21, 0.92, 3.95], "O66": [9.39, 6.37, 6.46], "O68": [2.47, 3.31, 12.42], "O71": [4.12, 6.48, 5.83], "O72": [8.07, 3.29, 6.63], "O74": [2.27, 4.54, 8.99], "O75": [9.78, 7.15, 10.61], "O78": [4.77, 3.17, 9.29], "O79": [6.23, 6.26, 8.78], "O82": [4.41, 4.04, 3.15], "O83": [6.87, 6.09, 4.03], "O84": [11.1, 2.84, 1.18], "O87": [5.16, 3.7, 0.33], "O89": [1.15, 6.57, 0.79], "O91": [10.25, 3.78, 4.23], "O94": [11.13, 3.24, 10.33], "O96": [12.37, 6.03, 10.98], "O99": [1.06, 4.03, 2.94], "O101": [10.88, 3.65, 7.3], "O103": [11.24, 6.91, 3.91], "Fe105": [9.6, 4.56, 5.91]}}, {"charge": "−2", "unpaired_electrons": 3, "carriers": "on or beside the defect", "lowest_of_the_charges_tried_at_fermi_levels": "above 4.40 eV", "formation_energy_in_r2scan_ev": 9.86, "correction_included_in_hse06_ev": 0.47, "bonds_of_the_added_Fe": "O at 1.83, O at 1.84, La at 3.23, La at 3.26 Å", "atoms_with_most_spin": [{"atom": "Fe105", "spin": 3.0}], "other_minima": [{"uncorrected_energy_over_this_in_hse06_ev": -0.29, "unpaired_electrons": 5, "carriers": "some trapped elsewhere in the film"}, {"uncorrected_energy_over_this_in_hse06_ev": 0.32, "unpaired_electrons": 3}], "unpaired_electrons_tried_in_either_method": [1, 3, 5], "starts": {"HSE06": 3, "r²SCAN": 19}, "largest_force_ev_per_angstrom": 0.032, "relaxed_positions_of_atoms_that_moved_over_0.15_angstrom": {"La1": [11.7, 5.28, 2.57], "La3": [0.8, 1.54, 1.12], "La5": [2.61, 1.96, 6.82], "La6": [5.21, 7.91, 4.17], "La7": [2.25, 6.64, 10.71], "La8": [1.68, 8.14, 2.44], "La9": [5.58, 7.8, 12.67], "La10": [8.56, 6.76, 8.67], "La13": [11.47, 1.2, 11.53], "La15": [6.51, 4.37, 5.49], "La18": [6.45, 4.93, 1.94], "La20": [12.13, 2.78, 5.51], "La22": [9.25, 2.43, 2.42], "La28": [11.5, 10.0, 0.84], "La38": [10.25, 4.97, 11.68], "La41": [2.79, 5.03, 4.54], "O42": [13.95, 1.1, 9.8], "O46": [4.35, 3.63, 6.13], "O50": [10.39, 9.23, 8.12], "O51": [6.91, 8.66, 2.75], "O52": [7.03, 2.93, 3.78], "O55": [4.48, 5.87, 11.49], "O57": [13.82, 3.81, 6.94], "O59": [12.21, 0.93, 3.99], "O61": [4.38, 9.33, 13.91], "O66": [9.37, 6.39, 6.48], "O68": [2.47, 3.25, 12.43], "O71": [4.07, 6.54, 5.86], "O72": [7.89, 3.1, 6.79], "O74": [2.28, 4.53, 9.01], "O75": [9.77, 7.15, 10.62], "O78": [4.76, 3.15, 9.27], "O79": [6.23, 6.24, 8.75], "O82": [4.35, 4.01, 3.07], "O83": [6.81, 6.12, 4.01], "O84": [11.09, 2.76, 1.15], "O87": [5.14, 3.7, 0.31], "O89": [1.16, 6.56, 0.76], "O91": [10.32, 3.74, 4.16], "O94": [11.13, 3.23, 10.41], "O96": [12.36, 6.03, 10.98], "O99": [1.07, 4.12, 2.96], "O101": [11.03, 3.46, 7.44], "O102": [12.76, 10.12, 2.84], "O103": [11.4, 7.15, 3.79], "Fe105": [9.72, 4.93, 5.43]}}]}